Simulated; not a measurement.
{"formula": "WMo8", "space_group": "I4/mmm", "property": "electric field gradients and quadrupole couplings", "method": {"name": "r²SCAN", "program": "dft", "known_error": "In our tests on 74 crystals, 83 quadrupole couplings of various elements lay typically 10% from the measured ones, and within 25% four times in five, though small ones can be far off."}, "notes": ["Spin–orbit coupling is left out, which can move the gradients at and beside W. In our tests it moved some heavy elements' by next to nothing, and Bi's in Bi₂Se₃ by over half."], "caution": "Some of these results are doubtful; see the notes after them.", "values": {"sites": null}, "structure": {"cell": {"a": 9.459, "c": 3.152}, "sites": [["W", "2a", 0, 0, 0], ["Mo", "8h", 0.3333, 0.3333, 0], ["Mo", "8i", 0.3335, 0, 0]], "relaxed_in": "r²SCAN", "starting_structure": "a calculated one from the Open Quantum Materials Database"}, "ground_state": {"method": "r²SCAN", "program": "dft", "energy_above_hull_meV_per_atom": 5, "magnetic_order": "none"}, "notes_on_the_results": {"notes": ["The gradients are for atoms at rest. Vzz is the tensor's principal value of largest size, in 10²¹ V/m², and η its asymmetry. C_Q is the size of eQVzz/h, for ⁹⁵Mo, which has spin 5/2 and Q = −22 mb (Stone, IAEA, INDC(NDS)-0833, 2021). A site's number counts its element's sites in the structure's order. None is given as a value, since a gradient at Mo didn't settle.", "At Mo1, Vzz = +0.63 at right angles to c and η = 0.41, so ⁹⁵Mo has C_Q = 0.337 MHz and its highest NQR line at 0.098 MHz. A coarser mesh of k-points changes it by 23%.", "The gradient at Mo2 didn't settle, since its Vzz of about −0.40 changes by 0.21 on a coarser mesh of k-points.", "By Löwdin's projections, Mo1's d orbitals hold 5.25 electrons, and dxy + dx²−y² − (dxz + dyz)/2 − dz² is +0.02, with z along the axis of Vzz. These counts move charge from anions to cations, so they compare only between sites with like neighbours, and to about 0.03 electron. A positive imbalance makes Vzz more positive, but uneven p orbitals, which aren't counted, often outweigh it.", "Vzz at other sites: W +0.63. Vzz at W is unsure, since it changes much with the k-points.", "At another element's site that isn't called unsure, a coarser mesh of k-points may change the gradient by up to a quarter, or by 0.04 × 10²¹ V/m² where it is small."]}, "run_times": {"this_property": ["r²SCAN single point with electric field gradients (9 atoms, 2,592 k-points): 14 s on 16 vCPUs (AMD EPYC).", "r²SCAN single point with electric field gradients (9 atoms, 1,280 k-points): 16 s on 4 vCPUs (AMD EPYC).", "r²SCAN single point (9 atoms, 648 k-points): 16 s on 4 vCPUs (AMD EPYC).", "Together these used 5.9 vCPU-minutes."]}}